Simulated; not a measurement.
{"formula": "K4AgPu3Se8", "space_group": "R-3m", "property": "magnetic ground state among collinear orders", "method": {"name": "r²SCAN+rVV10", "program": "dft", "known_error": "On compounds of Ce, Yb and the actinides in our tests, it told rightly whether a magnet has a net moment or is an antiferromagnet in 29 of 41, and gave moments to 30 of 43 that have no magnetic order."}, "notes": ["The moments are spins alone, and a site's is that within a sphere whose radius is about 0.4 of its atom's shortest bond.", "A label such as Se1 counts that element's sites, in the structure's order.", "The values with spin–orbit coupling rest on a further run, with no atom moved and the spins started along c. All the others leave it out. A small change in an actinide's spin doesn't show that the coupling matters little.", "The polarisation is averaged over about 0.1 eV.", "A partly filled 5f shell has several states in r²SCAN, and a calculation can end in one that is up to 0.1 eV per atom above the lowest, with another gap and another ranking of the magnetic orders.", "The moments on plutonium are the spins alone, without the orbital moment, which opposes the spin and is usually as large or larger. The real moments on plutonium, and their order, may be quite different, or they may vanish. With five 5f electrons plutonium's real moment is about 1 μB at most, and with six it is zero, so a larger spin here doesn't mean a larger real moment.", "r²SCAN+rVV10 can give a metal moments that are too large, or that the real one lacks, and can choose the wrong order."], "caution": "Some of these results are doubtful; see the notes after them.", "values": {"magnetic_order": "ferromagnetic", "kind_of_order_is_decided_in_this_method": false, "net_moment_μB_per_formula_unit": 13.0, "magnetisation_T": 0.33, "site_moments_μB": {"Ag": -0.07, "Pu": 4.47, "Se1": -0.09, "Se2": -0.13}, "spin_polarisation_at_fermi_level_percent": 100, "whole_band_gap_of_the_insulating_spin_eV": 2.04, "with_spin_orbit": {"sizes_of_spin_moments_μB": {"Pu": 4.27}, "net_spin_moment_μB_per_formula_unit": 12.6}, "without_it_on_the_same_k_points": {"sizes_of_spin_moments_μB": {"Pu": 4.47}, "net_spin_moment_μB_per_formula_unit": 13.0}, "list_of_orders": [{"order": "spins opposed in none of the Pu–Pu pairs at 4.21 Å and all at 7.89 Å", "energy_meV_per_magnetic_atom": -11.7}, {"order": "spins opposed in 2/3 of the Pu–Pu pairs at 4.21 Å and 2/3 at 7.89 Å", "energy_meV_per_magnetic_atom": -2.1}, {"order": "parallel spins", "energy_meV_per_magnetic_atom": 0}, {"order": "spins opposed in 2/3 of the Pu–Pu pairs at 4.21 Å and 1/3 at 7.89 Å", "energy_meV_per_magnetic_atom": 13.9}]}, "structure": {"cell": {"a": 8.417, "c": 22.518}, "sites": [["K", "3a", 0, 0, 0], ["K", "9e", 0.5, 0, 0], ["Ag", "3b", 0, 0, 0.5], ["Pu", "9d", 0.5, 0, 0.5], ["Se", "6c", 0, 0, 0.2378], ["Se", "18h", 0.1638, 0.8362, 0.0986]], "relaxed_in": "r²SCAN+rVV10", "starting_structure": "a calculated one from the Alexandria database"}, "ground_state": {"method": "r²SCAN+rVV10", "program": "dft", "energy_above_hull_meV_per_atom": 45}, "notes_on_the_results": {"notes": ["By their coarse meshes of k-points, the list's energies can be several meV off.", "The magnetic order is undecided, since the lowest states are too close to rank with confidence. One of them has opposed spins and no net moment, and the values are for another.", "No state is clearly lower than this one, of those found from four collinear starts. The list's distances and energies, per Pu, are from rougher runs with fewer k-points, on the structure relaxed from parallel spins. With the full k-points, and relaxed only where that promised a gain, the best other state lies 0.2 meV per Pu lower. That is so slight that parallel spins are shown by convention.", "It is a half-metal, with its gap in the minority spin. r²SCAN puts the filled 5f levels of plutonium too high and the empty ones too low, which can close a gap, and then makes its magnetic order and spin polarisation unreliable."]}}